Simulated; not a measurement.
{"formula": "Bi2CdO4", "space_group": "I4_1/amd", "property": "spin–orbit splittings at the band edges", "method": {"name": "r²SCAN with spin–orbit coupling", "program": "dft", "known_error": "In our tests on 11 semiconductors with no atom heavier than tellurium, r²SCAN's split-off energies were typically 5% under the measured ones (in Carrier and Wei, arXiv:cond-mat/0403409), while its gaps are usually too narrow, and its spin splittings have had only one test against measurement (Sakano et al., arXiv:1205.3005)."}, "notes": ["The bands, and so the gap, were made self-consistent with spin–orbit coupling, with no atom moved.", "The crystal has an inversion, which with time reversal keeps every level twofold, so no band's spins are split.", "Coordinates of k are in the reciprocal axes of the conventional cell."], "values": {"r²SCAN_gap_without_the_coupling_eV": 3.32, "r²SCAN_gap_with_the_coupling_eV": 3.24, "valence_top_at": "near k = (0.29, 0.25, 0.29)", "conduction_bottom_at": "near k = (0.98, 0, 0.23)", "valence_spin_splitting_meV": 0, "valence_spin_splitting_coefficient_α_eV_Å": 0, "conduction_spin_splitting_meV": 0, "conduction_spin_splitting_coefficient_α_eV_Å": 0}, "structure": {"origin_choice": 2, "cell": {"a": 14.577, "c": 9.331}, "sites": [["Bi", "16g", 0.1581, 0.4081, 0.875], ["Bi", "16h", 0, 0.1107, 0.2231], ["Cd", "16f", 0.3907, 0, 0], ["O", "16g", 0.3945, 0.6445, 0.875], ["O", "16h", 0, 0.0178, 0.6848], ["O", "32i", 0.1559, 0.052, 0.1179]], "relaxed_in": "r²SCAN", "starting_structure": "a measured one from the Crystallography Open Database"}, "ground_state": {"method": "r²SCAN", "program": "dft", "energy_above_hull_meV_per_atom": 0, "magnetic_order": "none"}, "notes_on_the_results": {"notes": ["Without the coupling, neither edge is a threefold level that lies clear of the other bands, so no split-off energy is given.", "The remaining notes are on the crystal's structure and ground state.", "Without spin–orbit coupling, a wide gap in r²SCAN of an oxide of Bi is typically within about 10% of the measured edge of absorption."]}, "run_times": {"this_property": ["r²SCAN+SOC single point with band energies (56 atoms, 3×3×3 k-mesh, with a search for the band edges over many further k-points): 1.9 min on 16 vCPUs (Intel Xeon)."]}}